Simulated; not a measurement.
{"formula": "TlReCl4", "space_group": "P-1", "property": "electric field gradients and quadrupole couplings", "method": {"name": "r²SCAN+rVV10", "program": "dft", "known_error": "In our tests on 74 crystals, none a known magnet or with a U, 83 quadrupole couplings lay typically 10% from the measured ones, but small ones can be far off, and in four salts with nearly degenerate d orbitals Fe's Mössbauer splittings were mostly 1.6 to 3 times too large."}, "notes": ["The gradients are for atoms at rest. Vzz is the tensor's principal value of largest size. A coupling is the size of eQVzz/h, for the isotope's tabulated quadrupole moment Q (Stone, IAEA, INDC(NDS)-0833, 2021). A site's number counts its element's sites in the structure's order. The gradients are calculated with harder PAW data than usual, which can change the gradients at elements other than Re by about a tenth.", "Spin–orbit coupling is left out, which can move the gradients at and beside Tl and Re. In our tests it moved some heavy elements' by next to nothing, and Bi's in Bi₂Se₃ by over half.", "The gradients are those of the magnetic state, whose order, uneven filling of the orbitals or slight distortion can give a site a gradient or an asymmetry that the structure's symmetry forbids. Where it makes a site's atoms differ, the largest is given. An NQR line leaves out the hyperfine field of that order, which would split it.", "The remaining notes are on the crystal's structure and ground state.", "Without a U, the gap in r²SCAN+rVV10 of a compound with moments on an open d shell can be several times too narrow.", "The magnetic orders were compared without spin–orbit coupling, which is strong on Re, and can change which is lowest.", "r²SCAN+rVV10 can choose the wrong magnetic order, or give one to a crystal that really has none."], "caution": "The crystal's structure or ground state is in some doubt; see the notes after the results.", "structure": {"cell": {"a": 6.553, "b": 7.69, "c": 7.739, "alpha": 106.97, "beta": 102.13, "gamma": 112.76}, "sites": [["Tl", "2i", 0.1749, 0.3845, 0.0494], ["Re", "2i", 0.1944, 0.0652, 0.525], ["Cl", "2i", 0.2037, 1.0765, 0.2298], ["Cl", "2i", 0.2341, 0.7666, 0.4275], ["Cl", "2i", 0.3226, 0.4204, 0.6466], ["Cl", "2i", 0.3734, 0.1171, 0.8443]], "relaxed_in": "r²SCAN+rVV10", "starting_structure": "a calculated one from the Alexandria database"}, "values": {"sites": {"Tl": {"Vzz_1e21_V_per_m2": 8.71, "asymmetry": 0.4}, "Re": {"Vzz_1e21_V_per_m2": 47.2, "asymmetry": 0.01, "Vzz_axis": "towards a neighbouring Re", "isotope": "187Re", "quadrupole_coupling_size_MHz": 2214, "highest_NQR_line_MHz": 664}, "Cl1": {"Vzz_1e21_V_per_m2": 15.5, "asymmetry": 0.17, "isotope": "35Cl", "quadrupole_coupling_size_MHz": 30.6, "highest_NQR_line_MHz": 15.3}, "Cl2": {"Vzz_1e21_V_per_m2": 15.7, "asymmetry": 0.19, "isotope": "35Cl", "quadrupole_coupling_size_MHz": 31.1, "highest_NQR_line_MHz": 15.6}, "Cl3": {"Vzz_1e21_V_per_m2": 14.6, "asymmetry": 0.17, "isotope": "35Cl", "quadrupole_coupling_size_MHz": 28.9, "highest_NQR_line_MHz": 14.5}, "Cl4": {"Vzz_1e21_V_per_m2": 14.6, "asymmetry": 0.14, "isotope": "35Cl", "quadrupole_coupling_size_MHz": 28.8, "highest_NQR_line_MHz": 14.4}}}, "ground_state": {"method": "r²SCAN+rVV10", "program": "dft", "energy_above_hull_meV_per_atom": 67, "magnetic_order": "antiferromagnetic"}, "notes_on_the_results": {"notes": ["By Löwdin's projections, Re's d orbitals hold 5.48 electrons, and dxy + dx²−y² − (dxz + dyz)/2 − dz² is −0.22, with z along the axis of Vzz. These counts move charge from anions to cations, so they compare only between sites with like neighbours, and to about 0.03 electron. A positive imbalance makes Vzz more positive, but uneven p orbitals, which aren't counted, often outweigh it.", "The remaining notes are on the crystal's structure and ground state.", "The crystal's relaxation moved far from the starting structure."]}, "run_times": {"this_property": ["r²SCAN+rVV10 single point with electric field gradients (12 atoms, 120 k-points, spin-polarised, 800 eV cutoff): 93 s on 16 vCPUs (AMD EPYC).", "r²SCAN+rVV10 single point (12 atoms, 120 k-points, spin-polarised): 1.7 min on 16 vCPUs (Intel Xeon).", "Together these used 52 vCPU-minutes."]}}